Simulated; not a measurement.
{"formula": "Nb6Fe16Si7", "space_group": "Fm-3m", "property": "magnetic ground state among collinear orders", "method": {"name": "r²SCAN", "program": "dft", "known_error": "On metals of V to Ni other than oxides and halides in our tests, it told rightly whether a magnet has a net moment or is an antiferromagnet in 82 of 96, made strong magnets' net moments 14% too large on average, and gave moments to 13 of 22 that have no magnetic order. Its competing phases and elements may have used one too. Put on one zero, their energies agreed within 0.13 meV per atom in nine of ten, but about one magnetic run in fifty ended in another state."}, "notes": ["The moments are spins alone, and a site's is that within a sphere whose radius is about 0.4 of its atom's shortest bond.", "A label such as Fe1 counts that element's sites, in the structure's order.", "r²SCAN puts the magnetic metals Cr, Fe and Co too low in energy beside many of their compounds, so one that has been made can seem unstable, most of all where that element is among its competing phases.", "r²SCAN can give a metal moments that are too large, or that the real one lacks, and can choose the wrong order."], "caution": "Some of these results are doubtful; see the notes after them.", "values": {"magnetic_order": "antiferromagnetic", "kind_of_order_is_decided_in_this_method": true, "net_moment_μB_per_formula_unit": 0.0, "site_moments_μB": {"Fe1": [2.36, -2.36], "Fe2": [2.29, -2.29], "Si2": [0.04, -0.04, 0.0]}, "list_of_orders": [{"order": "the ground state's order (spins opposed in none of the Fe1–Fe2 pairs at 2.54 Å and 2/3 of the Fe1–Fe1 pairs at 2.69 Å)", "energy_meV_per_magnetic_atom": -26}, {"order": "spins opposed in none of the Fe1–Fe2 pairs at 2.54 Å and 1/3 of the Fe1–Fe1 pairs at 2.69 Å", "energy_meV_per_magnetic_atom": -22}, {"order": "parallel spins", "energy_meV_per_magnetic_atom": 0}]}, "structure": {"cell": {"a": 11.38}, "sites": [["Nb", "24e", 0.3013, 0, 0], ["Fe", "32f", 0.1193, 0.1193, 0.1193], ["Fe", "32f", 0.3286, 0.3286, 0.3286], ["Si", "4a", 0, 0, 0], ["Si", "24d", 0, 0.25, 0.25]], "relaxed_in": "r²SCAN", "starting_structure": "a calculated one from the Materials Project"}, "ground_state": {"method": "r²SCAN", "program": "dft", "energy_above_hull_meV_per_atom": 76}, "notes_on_the_results": {"notes": ["By their coarse meshes of k-points, the list's energies can be several meV off.", "Spins are parallel out to 2.53 Å, and opposed in 2/3 of the Fe1–Fe1 pairs at 2.71 Å and in 2/3 at 3.84 Å.", "This is the lowest state found from 66 collinear starts. The list's distances and energies, per Fe, are from rougher runs with fewer k-points, on the structure relaxed from parallel spins. With the two compared states relaxed and with the full k-points, this state lies 33 meV per Fe below parallel spins. The list leaves out further states, from +20 up.", "In its magnetic order, a distortion strains the crystal by up to 0.6% and shifts atoms by up to 0.05 Å, which is averaged out in the structure that is given."]}}